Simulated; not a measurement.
{"step": "Ru(tmm)(CO)3* → Ru(CH2C(CH)CH2)(CO)3* + H*", "covered_by": "NH*, 15 in the cell, or 8.9 a nm²", "abbreviations": {"tmm": "trimethylenemethane, C4H6"}, "face": "Ru(10-15)", "about": "Part of a network of reactions for the thermal atomic layer deposition of Ru on itself. The slab was cut from the crystal at rev-vdW-DF2's lattice (a = 2.711, c = 4.276 Å), and is 7.2 Å thick, with its lowest 50% of atoms held. It has narrow (0001) terraces, between steps of both close-packed sorts. In rev-vdW-DF2's tests of this slab with Cl, CO and an adatom, a finer k-mesh than the energies' moved an energy of adsorption by up to 0.01 eV (0.6%), a wider cell (where the site was the same) by 0.01 eV (0.6%), and more held layers by 0.13 eV (7.0%), where the percentages are of those energies' mean size.", "method": "Plane-wave PAW DFT in our DFT code. rev-vdW-DF2 made the structures and vibrations, from starts that learned potentials proposed, and r²SCAN+rVV10, optB88-vdW and RPBE are single points on those structures. optB88-vdW is close kin to rev-vdW-DF2, so their agreement shows little. RPBE has no dispersion, so it binds large fragments too weakly, to the slab and to each other. A star marks what is adsorbed. Energies are electronic, with no zero-point energy unless they say so. PET-MAD ran with D3 dispersion. The slab is Ru100, with its lowest 50 atoms held, in a cell of 1.69 nm² by 25 Å, with a dipole correction. Its k-mesh is 2×2 shifted for structures and 2×2 shifted for energies, which are extrapolated from a Gaussian smearing of 0.2 eV. Each energy had a search for lower electronic states. rev-vdW-DF2's also tested for a magnet, and the other methods have spin only where it found one. In a bond or a structure the slab's atoms are marked (s) and the layer's (l), and z is from the slab's highest atom under the layer alone. Atoms count as bonded within 1.22 times the sum of their covalent radii plus 0.1 Å, and hollows of different stacking aren't told apart. Wavenumbers are with the slab held still, so by the reduced mass the stretch of a bond to one of its atoms is too low, by up to about half where that atom is much the lighter. The layer is held still too, so the stretch of a heavy atom's bond to one of its light atoms can be several times too low. The layer's copies are spectators, and whatever the equation names is added to them. Every structure has that same count, which stay whole on the slab but are arranged anew, and its energy is taken against the layer alone, as its own search arranged it, which needn't be the lowest way. What is added can squeeze the spectators into the rest of a small cell, which can cost more than on a wide face at this coverage. Only a metal atom that is added, bare or in a complex, may bond to spectators, and not if one of its ligands is their like. Any other bond to one counts as another species, and so as another step. Whether such a layer would form, or last at a process's temperature, isn't tested here. Each reactant and product is at its lowest found, in a cell of its own with the whole layer. But Ru(tmm)(CO)3* was sought by landing the free molecule, so a lower form may lie behind a barrier. A path may pass through such a form, and the values still count from the given one.", "the_layer_alone_in_rev-vdW-DF2": {"copies_by_their_bonds": {"N to 3 Ru": 11, "N to 2 Ru": 2, "N to 4 Ru": 2}}, "search": "The learned potential PET-MAD began 18 scans and 40 guesses with the bonds half made, tried tops in 64 further arrangements of the spectators, and refined the lowest. Another search began from a low pose of Ru(tmm)(CO)3* that DFT had relaxed. DFT tried only the lowest few paths, and a lower one may exist. Moves between sites, of the spectators too, are taken to be faster than the step.", "known_errors": ["Against 15 barriers of small molecules on Ru, Rh, Ir and NiAl, derived from measurements (three are those of functionals that match molecular beams, one of them RPBE), the mean absolute error was 0.41 eV (46% of the mean size) in rev-vdW-DF2, 0.50 (55%) in r²SCAN+rVV10, 0.35 (39%) in optB88-vdW and 0.16 (18%) in RPBE. On average rev-vdW-DF2 put the 7 from the gas 0.56 eV (77%) too low, the 5 splittings on the surface 0.29 eV (31%) too low and the 3 recombinations 0.28 eV (22%) too high. In rev-vdW-DF2, 29 differences between them of over 0.2 eV (0.87 on average) were 58% off, and 86% had the right sign. So rev-vdW-DF2 missed our pass mark (0.2 eV and 25%, with differences under 50% off and 85% right in sign). RPBE met it. Trends between faces are barely tested. No measured case had a halogen, a precursor or a large ligand, or was on Mo or a silicide.", "In all 26 whole reactions that were checked against tabulated enthalpies (of metal halides, carbonyls and RuO₄), all four methods put the way from the gaseous precursor to the film too far uphill, by a mean 1.6 to 1.9 eV a molecule (47% to 57% of the mean size). Their spread doesn't show this error, and how it's shared among the steps is unknown.", "That check is of clean faces. Among spectators only two values were checked, water's binding among O on Ru and CO's barrier to burning among O on Rh (with 0.44 of a layer, against the measured 0.5), and the mean absolute error was 0.18 eV (20% of the mean size) in rev-vdW-DF2, 0.33 (37%) in r²SCAN+rVV10, 0.18 (21%) in optB88-vdW and 0.27 (30%) in RPBE. These are too few for a pass.", "A lower arrangement may exist. A fragment that is no step's reactant has seldom had such a start.", "Of 161 random states and tops on covered faces, a search twice as long from another seed found one lower by over 0.1 eV for 29 (18%), by 1.12 eV at most, and only a higher one for 25. It found one for 1 of the 2 that had none.", "In 14 random cases with no spin in the narrower cells, VASP's r²SCAN+rVV10 gave the saddles' heights over their two ends within 0.008 eV of this program's on average (1.0% of their mean size), and 0.04 eV at worst."], "outcome": "The top is a saddle that was converged on DFT's forces, with a negative curvature along its mode. DFT relaxations from its two sides gave the structures before and after it. Those could stop at 0.05 eV/Å, so either may be a shelf and no true minimum.", "top_above_the_reactants_eV": {"covered": {"rev-vdW-DF2": 1.1, "r²SCAN+rVV10": 1.12, "optB88-vdW": 1.18, "RPBE": 1.15, "range": "0.08 eV, 7% of their mean size (0.08 eV without RPBE)"}, "clean": {"r²SCAN+rVV10": 0.73, "optB88-vdW": 0.83, "RPBE": 0.84}}, "top_above_the_free_molecule_eV": {"covered": {"rev-vdW-DF2": -0.86, "r²SCAN+rVV10": -1.19, "optB88-vdW": -0.66, "RPBE": 2.47, "range": "3.66 eV, 283% of their mean size (0.53 eV without RPBE)", "signs": "differ, but only by RPBE's"}, "clean": {"rev-vdW-DF2": -4.06, "r²SCAN+rVV10": -4.7, "optB88-vdW": -3.76, "RPBE": -1.39}}, "rise_of_the_top_from_the_clean_face_eV": {"r²SCAN+rVV10": 3.5, "optB88-vdW": 3.1, "RPBE": 3.86, "signs": "agree"}, "entrance": "PET-MAD pressed the molecule through the layer onto the slab and lifted it off in several ways, and DFT relaxed only the highest point of the lowest one or two, with the height of its centre held and springs that keep its bonds from stretching far, which can raise it. A point whose layer then moved by over 0.8 Å is passed over, so the easiest way in may be lower. It lay 4.0 Å from the slab, and at 0.09 eV against the free molecule in rev-vdW-DF2. So no clear barrier over the gas was seen, but the potential may hide one further in.", "rates": {"about": "By transition-state theory, at kT/h over the highest in free energy of the top and the two sides, with no tunnelling, diffusion or count of equivalent paths. Where two fragments meet, a constant is per site, and is to be multiplied by both coverages. The adsorbate's atoms vibrate harmonically on a rigid slab, with imaginary modes and those under 50 cm⁻¹ raised to that, which understates the entropy of what is loosely bound. They leave out the layer's own vibrations and the entropy of its arrangements. The products apart have no energy here, so no rise to them is counted.", "°C": [200, 300, 400], "forward": {"rev-vdW-DF2_zero_point_change_to_the_top_eV": -0.14, "rev-vdW-DF2_prefactor_over_the_top_at_300_°C_per_s": "6.4e+12", "log10_rate_constant_per_s": {"rev-vdW-DF2": [2.5, 4.3, 5.6], "r²SCAN+rVV10": [2.3, 4.2, 5.5], "optB88-vdW": [1.7, 3.7, 5.1], "RPBE": [2.0, 3.9, 5.3], "range": [0.8, 0.6, 0.5], "range_without_RPBE": [0.8, 0.6, 0.5]}}, "from_the_gas": {"about": "Of an ideal gas that is trapped at every collision, and then either leaves or takes this step, on 15 sites a nm². It assumes a free way to where the path begins, which may be a ready hole in the layer, so the real chance may be orders of magnitude lower.", "collisions_per_site_and_s_at_10_Pa": [5200.0, 4700.0, 4400.0], "log10_chance_per_collision_if_the_way_in_is_free": {"rev-vdW-DF2": [0.0, 0.0, -0.2], "r²SCAN+rVV10": [0.0, 0.0, 0.0], "optB88-vdW": [0.0, -0.4, -1.2], "RPBE": [-32.2, -27.8, -24.6], "range": [32.2, 27.8, 24.6], "range_without_RPBE": [0.0, 0.4, 1.2]}}}, "in_rev-vdW-DF2": {"apart": {"Ru(tmm)(CO)3*": "Ru to 5 Ru; C to 1 Ru (×5)"}, "along_the_path": {"before": {"eV_against_the_top_on_the_structures_mesh": -1.1, "parting_C2–H4_Å": 1.1, "bonded": "Ru to 5 Ru; C to 1 Ru (×5)"}, "top": {"eV_against_the_top_on_the_structures_mesh": 0.0, "parting_C2–H4_Å": 1.24, "bonded": "Ru to 5 Ru; C to 2 Ru; H to 1 Ru; C to 1 Ru (×4)"}, "after": {"eV_against_the_top_on_the_structures_mesh": -0.68, "parting_C2–H4_Å": 2.55, "bonded": "Ru to 5 Ru; C to 2 Ru; H to 4 Ru; C to 1 Ru (×4)"}}, "at_the_top": {"bonds_to_the_slab_Å": {"Ru1–Ru(s)": [2.67, 2.85, 2.89, 2.92, 2.94], "C2–Ru(s)": [2.1, 2.49], "H4–Ru(s)": [2.02], "C5–Ru(s)": [2.3], "C9–Ru(s)": [2.2], "C12–Ru(s)": [2.04], "C14–Ru(s)": [1.99]}, "own_bonds_Å": {"C2–H4": 1.24, "C2–C5": 1.47, "Ru1–C6": 2.25, "C5–C6": 1.46, "C5–C9": 1.43, "Ru1–C12": 2.06, "C12–O13": 1.2, "Ru1–C14": 2.1, "C14–O15": 1.19, "Ru1–C16": 1.86, "C16–O17": 1.17}, "bader_charge_e": -1.08, "bader_charges_e": {"Ru1": 0.51, "C2": -0.29, "C5": -0.06, "C6": -0.12, "C9": -0.14, "C12": 0.68, "O13": -1.14, "C14": 0.72, "O15": -1.13, "C16": 0.86, "O17": -1.15}, "work_function_eV": {"the_layer_alone": 3.31, "with_it": 4.15}, "wavenumbers_cm-1": "460i 75 78 95 118 122 136 148 169 179 219 245 288 325 357 364 383 409 415 440 463 467 488 508 525 546 549 565 716 780 829 861 881 970 1005 1025 1039 1219 1295 1318 1427 1446 1585 1682 1750 1890 2941 2991 3032 3086 3106", "to_the_nearest_spectators_Å": ["O13–H(l) 2.11", "O13–H(l) 2.16", "O17–H(l) 2.31"], "structure_Å": "Ru1 0.00 0.00 1.17; C2 2.58 -2.30 1.59; H3 2.02 -3.09 2.12; H4 1.96 -2.35 0.52; C5 2.47 -0.98 2.22; C6 1.25 -0.60 2.94; H7 0.73 -1.43 3.42; H8 1.38 0.25 3.62; C9 3.52 -0.05 1.95; H10 4.54 -0.44 1.90; H11 3.43 0.95 2.38; C12 -0.46 -2.01 1.27; O13 -0.54 -2.71 2.23; C14 0.71 1.85 1.88; O15 0.85 2.41 2.92; C16 -1.43 0.29 2.32; O17 -2.25 0.53 3.11; Ru(s) 0.58 0.11 -1.69; Ru(s) -1.98 0.19 -0.99; Ru(s) -0.67 -2.04 -0.76; Ru(s) 1.27 2.03 -0.03; Ru(s) 2.56 -0.40 -0.01; Ru(s) 3.86 -2.73 -0.02; H(l) 0.07 -4.66 1.73; H(l) -2.61 -3.30 2.19; H(l) -3.97 -0.75 2.25"}}, "notes": ["In RPBE the reactant lies above the free molecule at this structure, so barriers and rates from that state mean little there."], "doubts": ["Some of these results are doubtful; see the notes after them."], "notes_on_the_results": {"doubts": ["On PET-MAD 10 of 64 starts of Ru(tmm)(CO)3* on the clean face broke up, so it may split as it lands. Its state is only the lowest that stayed whole."]}, "run_times": ["a search for a fragment's layers with the learned potential PET-MAD (170 atoms): 4,888 s on 16 vCPUs (AMD EPYC).", "anneals by molecular dynamics, and relaxations with a learned potential, and not DFT (130 atoms): 36 s on one shared H100.", "relaxations with a learned potential, and not DFT (130 atoms): 1 s on one shared H100.", "rev-vdW-DF2 relaxation of a slab in our DFT code, 4 runs (130 atoms): 143 to 229 s each on 16 vCPUs (AMD EPYC).", "rev-vdW-DF2 single point on a slab in our DFT code, with a search for lower electronic states, 4 runs (130 to 147 atoms): 70 to 2,605 s each on 16 vCPUs (AMD EPYC, Intel Xeon).", "a search for a fragment's poses with the learned potential PET-MAD (117 atoms): 899 s on 16 vCPUs (AMD EPYC).", "a search for a step's saddles with the learned potential PET-MAD, 3 runs (117 to 147 atoms): 1,086 to 2,595 s each on 16 vCPUs (AMD EPYC, Intel Xeon).", "a search for a fragment's poses among spectators with the learned potential PET-MAD (147 atoms): 2,587 s on 16 vCPUs (Intel Xeon).", "rev-vdW-DF2 search for a saddle and its ends in our DFT code, with the learned potential PET-MAD choosing the steps, 2 runs (147 atoms): 1,900 to 2,311 s each on 16 vCPUs (AMD EPYC, Intel Xeon).", "r²SCAN+rVV10 single point on a slab in our DFT code, with a search for lower electronic states, 2 runs (130 to 147 atoms): 391 to 747 s each on 16 vCPUs (AMD EPYC, Intel Xeon).", "optB88-vdW single point on a slab in our DFT code, with a search for lower electronic states, 2 runs (130 to 147 atoms): 79 to 85 s each on 16 vCPUs (AMD EPYC).", "RPBE single point on a slab in our DFT code, with a search for lower electronic states, 2 runs (130 to 147 atoms): 62 to 73 s each on 16 vCPUs (AMD EPYC).", "rev-vdW-DF2 force constants of an adsorbate by finite differences in our DFT code, 3 runs (147 atoms): 2,096 to 5,289 s each on 16 vCPUs (Intel Xeon)."]}